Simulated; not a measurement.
{"conductor": "RuAl (CsCl type)", "grain_boundary": "asymmetric 52.2° boundary (3 -4 0)/(2 -11 10) (Σ75)", "guest": "C", "series": ["One C atom in each repeat of the asymmetric 52.2° boundary (3 -4 0)/(2 -11 10) (Σ75) of RuAl (CsCl type)"], "method_of_the_energies": "Plane-wave PAW DFT in our DFT code, at 0 K, without vibrations or spin–orbit coupling. The periodic cell has 312 atoms, and two boundaries about 16 Å apart, which an inversion makes alike. r²SCAN relaxed its atoms (to 0.015 eV/Å, on a coarser mesh, and without the program's test for saddles) and its third vector. The energies are single points on a mesh of 16 k-points in the whole zone, in a single layer along the normal, with a Gaussian smearing of 0.15 eV extrapolated to none, and with the search for lower electronic states on. Those in PBEsol and RPBE are on r²SCAN's structures, scaled evenly to each method's own bulk volume. The plane waves fade out smoothly around 540 eV in r²SCAN, 510 eV in PBEsol and 510 eV in RPBE. The segregation energy is the cost of moving the guest to the boundary from the perfect crystal, so a negative one favours the boundary. In the perfect crystal the guest is taken as an added atom, and has the lowest of 2 forms that r²SCAN relaxed, in holes that a learned potential proposed. That cell is fixed, and has 144 sites and 70 k-points. Any of the host's formula units that are gained or lost count at the bulk's energy. The clean boundary has the same cutoffs and k-points.", "method_of_the_resistance": "Landauer transmission at zero bias between two semi-infinite perfect crystals, from plane-wave PAW DFT in our DFT code, in r²SCAN, PBEsol and LAK (the meta-GGA of Lebeda, Aschebrock and Kümmel), all on one structure. The junction's potential comes from a slab of 459 atoms, with about 15 Å or more of each crystal, k-points that span 38 Å or more, a Gaussian smearing of 0.1 eV and no search for lower electronic states. Each crystal's potential comes from a bulk run of its own. The plane waves fade out smoothly around 540 eV in r²SCAN, 510 eV in PBEsol and 570 eV in LAK. The conductance per area, G, is averaged over the electrons' energies at 300 K, with the atoms at rest, and is summed over 50 inequivalent k-points in r²SCAN, on a fixed mesh of 12×8. With G₁ and G₂ the perfect crystals' ballistic conductances, the specific resistance is 1/G − (1/G₁ + 1/G₂)/2, a formula that takes the arriving electrons' directions to be randomised. 1 fΩ m² is 10⁻¹⁵ Ω m². The junction is one boundary of the periodic cell, cut midway to the next on each side, and not relaxed again. The program's second, refined self-consistent run was left out.", "structure_found_by": "The clean boundary is the lowest that r²SCAN relaxed after a search on learned potentials. The learned potential PET-MAD relaxed one C atom in each of 222 of the boundary's holes, which gave 125 unlike sites that lie within 4 Å of its plane and beside a disturbed atom. This series takes that potential's three lowest, and others spread evenly over its ranks. This one was number 2 from the lowest, and r²SCAN relaxed it, with no annealing. The guests repeat with the cell.", "tests": "For three lone O and C atoms at such boundaries in Ru and Cu, finer meshes at the boundary changed the segregation energy by at most 0.025 eV (2.5%). A finer sum over k-points, with 15 Å of each crystal in place of 11, changed the added resistance by at most 3% of itself. Thicker grains weren't tested with a guest. Without one, grains about 1.7 times as thick changed the resistance by 7% in MoSi2, by 4% in Cu and by under 2% in seven other conductors. On 15 ordered grain boundaries in 11 conductors, 25 Å of each crystal in the slab changed the resistance by at most 0.5%. As a second code, SIESTA with TBtrans repeated 21 of our smaller general boundaries and faults in PBEsol, on the same structures and by the same formula. Of those, 9 had guests, and all were drawn at random. Our DFT code's whole resistance differed from SIESTA's by a median 0.9%, and by at most 19%.", "lab_check": "We found no usable measurement of what a known amount of an impurity adds to a boundary's resistance. On elemental metals' clean boundaries this method missed its lab check, as in earlier studies, since real polycrystals resisted up to several times as much. These energies haven't been compared with measurements.", "geometry": {"chosen": "At random, from the boundaries with unlike planes on the two sides that fit a small periodic cell, are turned by over 15° and lie over 10° from a symmetric one, leaving out those near Σ3 to Σ11. It stands for a general boundary, but isn't a draw from a real film's.", "lower grain": {"plane": "(3 -4 0)", "along_x": "[0 0 -1]"}, "upper grain": {"plane": "(2 -11 10)", "along_x": "[-1 -2 -2]"}, "disorientation_deg": 52.2, "that_smallest_equivalent_rotation's_axis_from_the_boundary's_normal_deg": 90, "sigma": 75, "largest_strain_of_either_grain_in_the_plane_percent": 0.0, "r²SCAN_lattice_constants_A": [2.983, 2.983, 2.983]}, "guests_per_nm2": 0.75, "segregation_energy_eV": {"r²SCAN": -1.48, "PBEsol": -1.44, "RPBE": -1.37}, "resistance": {"r²SCAN": {"specific_resistance_fOhm_m2": 1.46, "conductance_per_fOhm_m2": 0.4564, "perfect_crystal's_ballistic_conductance_per_fOhm_m2": {"lower grain": 1.36, "upper grain": 1.36}, "percent_of_channels_reflected": {"lower grain": 66.4, "upper grain": 66.5}, "percent_that_must_reflect_for_want_of_a_channel_at_the_same_wavevector_of_this_cell": {"lower grain": 4.0, "upper grain": 4.0}, "change_in_the_resistance_on_every_other_k_point_percent": -0.4}, "PBEsol": {"specific_resistance_fOhm_m2": 1.39, "conductance_per_fOhm_m2": 0.4721, "perfect_crystal's_ballistic_conductance_per_fOhm_m2": {"lower grain": 1.36, "upper grain": 1.37}, "percent_of_channels_reflected": {"lower grain": 65.3, "upper grain": 65.5}, "percent_that_must_reflect_for_want_of_a_channel_at_the_same_wavevector_of_this_cell": {"lower grain": 4.0, "upper grain": 4.0}, "change_in_the_resistance_on_every_other_k_point_percent": -0.4}, "LAK": {"specific_resistance_fOhm_m2": 1.54, "conductance_per_fOhm_m2": 0.4392, "perfect_crystal's_ballistic_conductance_per_fOhm_m2": {"lower grain": 1.35, "upper grain": 1.36}, "percent_of_channels_reflected": {"lower grain": 67.5, "upper grain": 67.7}, "percent_that_must_reflect_for_want_of_a_channel_at_the_same_wavevector_of_this_cell": {"lower grain": 4.0, "upper grain": 4.0}, "change_in_the_resistance_on_every_other_k_point_percent": 0.3}}, "its_range_across_methods_as_percent_of_their_mean": 10.6, "resistivity_that_one_such_boundary_across_a_line_every_10_nm_would_add_uOhm_cm": {"r²SCAN": 14.6, "PBEsol": 13.9, "LAK": 15.4}, "the_clean_boundary": {"r²SCAN_energy_J_m2": 1.7, "specific_resistance_fOhm_m2": {"r²SCAN": 1.34, "PBEsol": 1.28, "LAK": 1.41}}, "added_resistance": {"fOhm_m2": {"r²SCAN": 0.115, "PBEsol": 0.106, "LAK": 0.126}, "as_percent_of_the_clean": {"r²SCAN": 8.6, "PBEsol": 8.3, "LAK": 8.9}, "agreement": "Every method has the resistance rise.", "fOhm_m2_on_every_other_k_point": {"r²SCAN": 0.119, "PBEsol": 0.107, "LAK": 0.131}}, "the_boundary": {"about": "In r²SCAN, against the perfect crystal with as many atoms. An atom is disturbed if its dozen or so nearest neighbours lie, as a root mean square, over 0.26 Å from their places on either side, where one of the wrong element counts as missing. Those counts, the distances and the holes are of the host's atoms alone. A guest's neighbours reach to 1.25 times its shortest bond to another element, allowing for the atoms' sizes.", "guests": [{"height_over_the_boundary's_plane_A": -0.6, "neighbours_A": [["Ru", 1.95], ["Ru", 1.96], ["Ru", 1.97], ["Ru", 1.98], ["Al", 2.09], ["Al", 2.1]], "Voronoi_volume_A3": 8.2, "Bader_charge_e": -1.37}], "the_guest_in_the_bulk": {"sort": "an added atom", "neighbours_A": [["Al", 1.93], ["Al", 1.93], ["Ru", 2.02], ["Ru", 2.02], ["Ru", 2.02], ["Ru", 2.02]], "Voronoi_volume_A3": 7.9, "Bader_charge_e": -1.61}, "farthest_that_a_host_atom_moved_A": 0.19, "with_the_guests": {"repeat's_area_A2": 133.5, "excess_volume_A3_per_A2": 0.41, "disturbed_atoms_per_nm2": 36.0, "thickness_of_their_layer_A": 5.3, "change_in_pairs_within_2.78_A_per_nm2": {"Al–Al": 6.7, "Al–Ru": -30.0, "Ru–Ru": 10.5}, "shortest_distances_A": {"Al–Al": {"here": 2.47, "in_the_bulk": 2.98}, "Al–Ru": {"here": 2.37, "in_the_bulk": 2.58}, "Ru–Ru": {"here": 2.36, "in_the_bulk": 2.98}}, "roomiest_hole's_distance_to_its_atoms_A": {"here": 2.2, "in_the_bulk": 1.67}}, "clean": {"repeat's_area_A2": 133.5, "excess_volume_A3_per_A2": 0.36, "disturbed_atoms_per_nm2": 35.2, "thickness_of_their_layer_A": 5.2, "change_in_pairs_within_2.78_A_per_nm2": {"Al–Al": 6.7, "Al–Ru": -33.0, "Ru–Ru": 10.5}, "shortest_distances_A": {"Al–Al": {"here": 2.46, "in_the_bulk": 2.98}, "Al–Ru": {"here": 2.38, "in_the_bulk": 2.58}, "Ru–Ru": {"here": 2.37, "in_the_bulk": 2.98}}, "roomiest_hole's_distance_to_its_atoms_A": {"here": 2.21, "in_the_bulk": 1.67}}}, "structure": {"repeat_in_the_plane_A": [[8.9491, 0.0, 0.0], [-2.983, 14.9152, 0.0]], "lower_crystal": {"fills_the_heights_below_A": -0.149, "vectors_A": [[-2.983, 0.0, 0.0], [0.0, -14.9152, 0.0], [0.0, -4.1763, 0.5966]], "atoms_A": [["Ru", 4.475, 7.458, 0.0], ["Al", 2.983, 9.546, -0.298]]}, "atoms_between_A": [["Ru", 4.479, 7.455, -0.007], ["Ru", -1.492, 7.458, 0.0], ["Ru", 1.487, 7.461, 0.007], ["Al", 5.972, 5.363, 0.254], ["Al", 2.976, 5.369, 0.259], ["Al", -0.001, 5.368, 0.268], ["Ru", 1.486, 3.283, 0.607], ["Ru", 4.466, 3.291, 0.609], ["Ru", 7.464, 3.285, 0.61], ["Al", -0.008, 1.192, 0.905], ["Al", 5.965, 1.201, 0.906], ["Al", 2.978, 1.198, 0.912], ["Ru", 1.493, 14.018, 1.175], ["Ru", 4.467, 14.018, 1.184], ["Ru", -1.494, 14.016, 1.184], ["Al", -0.004, 11.922, 1.451], ["Al", 2.996, 11.926, 1.483], ["Al", 5.957, 11.933, 1.488], ["Ru", 1.499, 9.845, 1.826], ["Ru", -1.497, 9.845, 1.829], ["Ru", 4.489, 9.846, 1.829], ["Al", 3.012, 7.755, 2.088], ["Al", -0.004, 7.758, 2.098], ["Al", 5.968, 7.755, 2.099], ["Ru", 4.49, 5.654, 2.34], ["Ru", 1.497, 5.667, 2.348], ["Ru", 7.453, 5.657, 2.352], ["Al", 2.964, 3.579, 2.706], ["Al", 5.969, 3.576, 2.711], ["Al", -0.003, 3.578, 2.716], ["Ru", 1.472, 1.487, 2.991], ["Ru", 4.47, 1.501, 2.997], ["Ru", 7.436, 1.486, 3.008], ["Al", 0.007, 14.323, 3.252], ["Al", 5.938, 14.311, 3.264], ["Al", 2.962, 14.314, 3.268], ["Ru", 1.467, 12.212, 3.531], ["Ru", -1.475, 12.219, 3.548], ["Ru", 4.473, 12.224, 3.59], ["Al", -0.005, 10.141, 3.942], ["Al", 3.021, 10.153, 3.945], ["Al", 5.974, 10.154, 3.97], ["Ru", 1.531, 8.074, 4.156], ["Ru", -1.489, 8.061, 4.188], ["Ru", 4.501, 8.061, 4.212], ["Al", 3.028, 5.951, 4.383], ["Al", -0.006, 5.959, 4.387], ["Al", 5.981, 5.951, 4.427], ["Ru", 4.455, 3.881, 4.786], ["Ru", 7.448, 3.872, 4.822], ["Ru", 1.478, 3.882, 4.824], ["Al", 2.967, 1.826, 5.071], ["Al", -0.045, 1.802, 5.084], ["Al", 5.928, 1.817, 5.125], ["Ru", -1.509, 14.643, 5.306], ["Ru", 1.456, 14.65, 5.364], ["Ru", 4.423, 14.61, 5.382], ["Al", 2.85, 12.544, 5.542], ["Al", 6.08, 12.522, 5.579], ["Al", -0.005, 12.522, 5.62], ["Ru", 1.528, 10.451, 6.035], ["Ru", -1.463, 10.451, 6.099], ["Ru", 4.505, 10.506, 6.155], ["Al", 0.07, 8.383, 6.198], ["Al", 3.045, 8.398, 6.3], ["Al", 6.002, 8.394, 6.326], ["Ru", 1.547, 6.262, 6.41], ["Ru", 7.516, 6.266, 6.509], ["Ru", 4.518, 6.24, 6.52], ["Al", 5.917, 4.188, 6.863], ["Al", -0.006, 4.214, 6.893], ["Al", 2.961, 4.206, 6.932], ["Al", 5.937, 14.809, 7.26], ["Ru", 1.402, 2.14, 7.268], ["Al", 2.901, 0.081, 7.272], ["Ru", 4.358, 2.195, 7.302], ["Ru", 7.417, 2.165, 7.376], ["Al", 5.878, 0.107, 7.394], ["Ru", 4.423, 12.722, 7.517], ["Ru", 1.458, 12.863, 7.784], ["Ru", -1.46, 12.886, 7.834], ["Al", 0.097, 10.76, 8.121], ["Al", 2.958, 10.716, 8.249], ["Al", 6.095, 10.665, 8.347], ["Al", 0.187, 6.568, 8.353], ["Al", 3.032, 6.562, 8.378], ["Al", 6.063, 6.564, 8.397], ["Ru", 1.549, 8.652, 8.426], ["Ru", -1.267, 8.604, 8.43], ["C", -0.034, 1.592, 8.5], ["Ru", 4.566, 8.62, 8.551], ["Ru", 3.161, 13.676, 9.525], ["Ru", 1.056, 0.306, 9.544], ["Ru", 5.627, 13.061, 9.554], ["Al", 2.669, 2.486, 9.602], ["Ru", 5.073, 1.511, 9.608], ["Ru", 4.126, 4.6, 9.64], ["Al", 0.555, 14.351, 9.644], ["Ru", 0.055, 3.074, 9.771], ["Al", 7.445, 0.899, 9.811], ["Al", 6.506, 3.646, 9.921], ["Ru", 7.746, 5.893, 10.214], ["Al", 1.493, 5.171, 10.298], ["Ru", 2.816, 7.364, 10.598], ["Al", 0.305, 7.999, 10.662], ["Ru", 6.724, 8.793, 10.684], ["Ru", 1.895, 10.111, 10.685], ["Al", 5.238, 6.703, 10.719], ["Al", 4.311, 9.386, 10.965], ["Al", -0.556, 10.714, 11.093], ["Ru", 5.96, 11.378, 11.181], ["Ru", 1.062, 12.67, 11.299], ["Al", 3.512, 12.085, 11.377], ["Al", -1.397, 13.503, 11.51], ["Ru", 2.994, 0.741, 11.648], ["Ru", 5.025, 14.238, 11.675], ["Al", 5.466, -0.007, 11.722], ["Al", 0.502, 1.459, 11.851], ["Al", 4.492, 2.813, 11.862], ["Ru", 6.961, 2.106, 11.932], ["Ru", 2.013, 3.477, 11.996], ["Al", -0.516, 4.197, 12.172], ["Ru", 5.926, 4.865, 12.275], ["Al", 3.424, 5.554, 12.376], ["Ru", 0.912, 6.296, 12.498], ["Al", 7.353, 7.003, 12.59], ["Al", 2.357, 8.429, 12.841], ["Ru", 4.846, 7.7, 12.863], ["Ru", -0.105, 9.063, 12.921], ["Al", 6.398, 9.729, 13.168], ["Ru", 3.924, 10.45, 13.186], ["Al", 1.436, 11.115, 13.272], ["Ru", -1.042, 11.838, 13.343], ["Al", 5.434, 12.52, 13.533], ["Ru", 2.955, 13.237, 13.569], ["Al", 0.484, 13.93, 13.576], ["Ru", -2.014, 14.637, 13.728], ["Al", 7.408, 0.448, 13.905], ["Ru", 4.933, 1.134, 13.906], ["Al", 2.456, 1.812, 13.966], ["Ru", -0.019, 2.524, 14.092], ["Al", 6.437, 3.207, 14.214], ["Ru", 3.95, 3.882, 14.238], ["Al", 1.462, 4.592, 14.349], ["Ru", -1.042, 5.298, 14.482], ["Al", 5.424, 5.95, 14.621], ["Ru", 2.921, 6.688, 14.694], ["Al", 0.431, 7.385, 14.813], ["Ru", 6.9, 8.047, 14.964], ["Al", 4.404, 8.79, 15.135], ["Ru", 1.919, 9.457, 15.137], ["Al", -0.559, 10.144, 15.258], ["Ru", 5.907, 10.85, 15.397], ["Al", 3.421, 11.54, 15.468], ["Ru", 0.937, 12.237, 15.511], ["Al", -1.541, 12.932, 15.632], ["Ru", 4.918, 13.64, 15.768], ["Al", 2.437, 14.334, 15.82]], "upper_crystal": {"fills_the_heights_above_A": 15.87, "vectors_A": [[-8.9491, 0.0, 0.0], [2.983, -14.9152, 0.0], [3.9774, 1.3921, 0.1989]], "atoms_A": [["Ru", 7.906, -1.277, 15.721], ["Al", 5.42, -0.581, 15.82]]}}, "run_times": ["relaxations of the guest in the boundary's holes, on the learned potential PET-MAD (312 atoms): 1,331 s on 32 vCPUs (AMD EPYC).", "r²SCAN relaxation of the boundary with its guest, in our DFT code (312 atoms): 24 s on one H100.", "r²SCAN single points of the grains' perfect crystals, in our DFT code, 2 runs (2 atoms): 7 to 11 s each on one H200.", "r²SCAN relaxation of the clean boundary, in our DFT code (310 atoms): 16 s on one H200.", "relaxations of the guest in the perfect crystal's holes, on the learned potential PET-MAD (145 atoms): 98 s on 32 vCPUs (AMD EPYC).", "r²SCAN relaxation of the guest in the perfect crystal, in our DFT code, 2 runs (145 atoms): 13 to 14 s each on one H200.", "r²SCAN single point of the perfect supercell, in our DFT code, 2 runs (144 atoms): 10 to 57 s each on one H200.", "r²SCAN single point of the guest in the perfect crystal, in our DFT code (145 atoms): 65 s on one H200.", "PBEsol relaxation of the bulk, in our DFT code (2 atoms): 6 s on 16 vCPUs (AMD EPYC).", "PBEsol single point of the guest in the perfect crystal, in our DFT code (145 atoms): 35 s on one H200.", "PBEsol single point of the perfect supercell, in our DFT code (144 atoms): 30 s on one H200.", "RPBE relaxation of the bulk, in our DFT code (2 atoms): 6 s on 16 vCPUs (AMD EPYC).", "RPBE single point of the guest in the perfect crystal, in our DFT code (145 atoms): 37 s on one H200.", "RPBE single point of the perfect supercell, in our DFT code (144 atoms): 30 s on one H200.", "r²SCAN single point of the bicrystal with its guests, in our DFT code (312 atoms): 155 s on one H100.", "PBEsol single point of the bicrystal with its guests, in our DFT code (312 atoms): 78 s on one H100.", "PBEsol single points of the grains' perfect crystals, in our DFT code (2 atoms): 10 s on one H200.", "RPBE single point of the bicrystal with its guests, in our DFT code (312 atoms): 73 s on one H100.", "RPBE single points of the grains' perfect crystals, in our DFT code (2 atoms): 10 s on one H200.", "r²SCAN single point of the bicrystal, in our DFT code (310 atoms): 264 s on one H100.", "PBEsol single point of the bicrystal, in our DFT code (310 atoms): 63 s on one H200.", "RPBE single point of the bicrystal, in our DFT code (310 atoms): 69 s on one H200.", "r²SCAN transmission in our DFT code (459 atoms): 837 s on one H100.", "PBEsol transmission in our DFT code (459 atoms): 726 s on one H100.", "LAK transmission in our DFT code (459 atoms): 930 s on one H100.", "r²SCAN transmission in our DFT code (458 atoms): 410 s on one H200.", "PBEsol transmission in our DFT code (458 atoms): 364 s on one H200.", "LAK transmission in our DFT code (458 atoms): 441 s on one H200.", "r²SCAN relaxation of the boundary with its guests taken out again, in our DFT code (310 atoms): 25 s on one H100."]}